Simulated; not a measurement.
{"formula": "HfRh", "space_group": "Pm-3m", "property": "relaxed structure and ground state", "method": {"name": "LAK", "program": "VASP 6.6.1", "in_general": "The crystal is relaxed with density functional theory in VASP, a plane-wave PAW code, using LAK, a meta-GGA functional, with spin. DFT starts from a learned potential's guess (PET-MAD or PET-OMat) where that lies near the starting structure, and from the starting structure too where the guess goes far. A few collinear magnetic orders are tried wherever a moment survives, and the relaxation keeps the starting symmetry unless such an order lowers it. All this is at 0 K, for perfectly ordered crystals, without zero-point energy, spin–orbit coupling, a Hubbard U or long-range dispersion forces. VASP gives the energies, forces and stresses, and our own optimiser moves the atoms and the cell, with the stress corrected for the finite cutoff."}, "structure": {"cell": {"a": 3.295}, "sites": [["Hf", "1a", 0, 0, 0], ["Rh", "1b", 0.5, 0.5, 0.5]], "relaxed_in": "LAK", "starting_structure": "a measured one from the Crystallography Open Database", "before_relaxation": {"space_group": "Pm-3m", "cell": {"a": 3.227}, "sites": [["Hf", "1a", 0, 0, 0], ["Rh", "1b", 0.5, 0.5, 0.5]]}}, "values": {"volume_Å3_per_atom": 17.88, "density_g_per_cm3": 13.06, "formation_energy_eV_per_atom": -0.857, "band_gap_eV": 0.0, "magnetic_order": "none"}, "measured": ["Measured at an unlisted temperature: a = 3.227 Å (Zeitschrift für Metallkunde 55, 704, 1964; COD 1522742). The relaxed volume is 6.5% larger."], "notes_on_the_results": {"notes": ["Relaxed HfRh: space group Pm-3m, 2 atoms in the primitive cell, 17.88 Å³ per atom, 13.06 g/cm³", "Neighbours: Hf has 8 Rh at 2.85 Å and 6 Hf at 3.29 Å. Rh has 8 Hf at 2.85 Å and 6 Rh at 3.29 Å.", "Formation energy: −0.857 eV per atom, from hcp Hf (space group P6_3/mmc) and fcc Rh (space group Fm-3m).", "Magnetism: no moments. No lower state came from starting with parallel or opposed spins.", "Band gap (LAK): none, so it is a metal. The density of states at the Fermi level, averaged over about 0.1 eV, is 0.92 per eV per atom."]}, "run_times": {"this_calculation": ["VASP, LAK single point, 7 runs (light settings): from 25 s (2 atoms, 128 k-points, spin-polarised) to 4.8 min (4 atoms, 512 k-points, spin-polarised) on 4 vCPUs (AMD EPYC), summing to 15 min.", "The learned potential PET-OMat, finite-difference Hessian to precondition DFT's relaxation, 2 runs (2 atoms): 8 s each on 4 vCPUs (AMD EPYC).", "VASP, LAK relaxation, 2 runs (2 atoms, 3 steps): 84 s (1,372 k-points) and 3.1 min (3,456 k-points) on 4 vCPUs (AMD EPYC).", "VASP, LAK single point with band energies (2 atoms, 1,372 k-points, bands at 118 k-points): 52 s on 4 vCPUs (AMD EPYC).", "Together these used 81 vCPU-minutes."]}}